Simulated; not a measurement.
{"formula": "K5Na(S2O6)2Cl2", "space_group": "P4/mnc", "property": "phonon spectrum", "method": {"name": "harmonic phonons by finite displacements in r²SCAN", "program": "Our DFT code for the forces and phonopy 4.13 for the interpolation, with our own scripts for the force constants and sums", "known_error": "In our tests of r²SCAN, 11 of 136 crystals with a measured structure had an imaginary mode, and in 7 crystals whose lowest mode was at 20i to 73i cm⁻¹, VASP's lay within 9 cm⁻¹ of it."}, "notes": ["The force constants are from frozen waves at 6 distinct wavevectors, on a superlattice that is at least 17 Å across.", "The LO–TO splitting is from Born charges and ε∞ found by perturbation theory in our DFT code with r²SCAN.", "The zone's boundary is listed only where a wave doubles the cell.", "The dispersion's lines are in the reciprocal axes of the conventional cell, and run from Γ up to the wave that doubles the primitive cell. A point with * is interpolated, which is least sure for the lowest branches, and can make a real mode imaginary. At ζ = 0 the longitudinal modes have their shift for that direction. Only the lowest and the highest modes are listed, and … stands for the rest.", "A negative frequency is an imaginary one.", "The remaining notes are on the crystal's structure and ground state.", "The gap in r²SCAN is typically 20 to 30% too narrow, by our tests."], "caution": "Some of these results are doubtful; see the notes after them.", "structure": {"cell": {"a": 8.511, "c": 11.563}, "sites": [["K", "2a", 0, 0, 0], ["K", "8g", 0.1843, 0.6843, 0.25], ["Na", "2b", 0, 0, 0.5], ["S", "8h", 0.1039, 0.4288, 0], ["Cl", "4e", 0, 0, 0.2644], ["O", "8h", 0.2299, 0.5451, 0], ["O", "16i", 0.0926, 0.3355, 0.1058]], "relaxed_in": "r²SCAN", "starting_structure": "a calculated one from the Materials Project"}, "values": {"has_imaginary_modes": true, "most_imaginary_frequency_cm-1": -49, "most_imaginary_at": "M", "highest_frequency_cm-1": 1275, "optical_frequencies_at_gamma_cm-1": [-44, -44, 29, 29, 33, 43, 43, 50, 50, 51, 56, 56, 58, 58, 67, 72, 75, 75, 75, 76, 77, 77, 78, 78, 82, 84, 84, 84, 84, 84, 87, 88, 88, 91, 97, 99, 102, 102, 106, 106, 106, 108, 109, 109, 110, 111, 111, 112, 118, 121, 124, 127, 130, 136, 143, 143, 148, 148, 148, 163, 163, 163, 165, 165, 168, 175, 179, 186, 186, 186, 186, 210, 210, 212, 212, 213, 226, 272, 272, 273, 273, 281, 282, 282, 288, 320, 320, 321, 321, 334, 335, 342, 343, 498, 499, 500, 504, 504, 504, 504, 504, 532, 532, 532, 532, 537, 537, 540, 542, 566, 566, 571, 571, 694, 694, 696, 697, 984, 984, 989, 989, 1091, 1091, 1091, 1091, 1204, 1204, 1216, 1216, 1219, 1220, 1224, 1225, 1231, 1234, 1236, 1248, 1248, 1252, 1252, 1275], "frequencies_at_zone_boundary_cm-1": {"M": [-49, -49, 29, 29, 38, 38, 46, 46, 51, 51, 58, 58, 60, 60, 60, 60, 68, 68, 68, 68, 68, 68, 76, 76, 77, 77, 82, 82, 84, 84, 86, 86, 88, 88, 92, 92, 94, 94, 103, 103, 109, 109, 109, 109, 110, 110, 116, 116, 116, 116, 118, 118, 121, 121, 127, 127, 145, 145, 149, 149, 155, 155, 163, 163, 163, 163, 165, 165, 169, 169, 200, 200, 204, 204, 212, 212, 212, 212, 220, 220, 234, 234, 249, 249, 284, 284, 290, 290, 318, 318, 324, 324, 347, 347, 348, 348, 498, 498, 500, 500, 503, 503, 507, 507, 532, 532, 534, 534, 539, 539, 539, 539, 561, 561, 587, 587, 695, 695, 696, 696, 984, 984, 995, 995, 1091, 1091, 1091, 1091, 1203, 1203, 1221, 1221, 1221, 1221, 1222, 1222, 1227, 1227, 1246, 1246, 1252, 1252, 1265, 1265], "X": [-47, -47, 28, 28, 39, 39, 45, 45, 48, 48, 50, 50, 53, 53, 61, 61, 62, 62, 65, 65, 72, 72, 74, 74, 80, 80, 84, 84, 88, 88, 90, 90, 91, 91, 93, 93, 97, 97, 100, 100, 100, 100, 104, 104, 111, 111, 112, 112, 116, 116, 117, 117, 120, 120, 123, 123, 135, 135, 152, 152, 156, 156, 157, 157, 167, 167, 172, 172, 176, 176, 185, 185, 204, 204, 211, 211, 212, 212, 220, 220, 242, 242, 273, 273, 282, 282, 288, 288, 320, 320, 321, 321, 338, 338, 348, 348, 498, 498, 501, 501, 504, 504, 506, 506, 532, 532, 533, 533, 538, 538, 540, 540, 568, 568, 585, 585, 695, 695, 696, 696, 985, 985, 995, 995, 1091, 1091, 1091, 1091, 1204, 1204, 1216, 1216, 1223, 1223, 1223, 1223, 1227, 1227, 1252, 1252, 1253, 1253, 1264, 1264], "A": [-29, -29, -28, -28, 51, 51, 51, 51, 52, 52, 61, 61, 61, 61, 66, 66, 66, 66, 66, 66, 72, 72, 74, 74, 74, 74, 74, 74, 83, 83, 87, 87, 87, 87, 92, 92, 94, 94, 102, 102, 110, 110, 114, 114, 114, 114, 116, 116, 117, 117, 120, 120, 120, 120, 127, 127, 141, 141, 141, 141, 152, 152, 152, 152, 163, 163, 163, 163, 183, 183, 202, 202, 202, 202, 214, 214, 217, 217, 217, 217, 234, 234, 249, 249, 287, 287, 287, 287, 318, 318, 323, 323, 348, 348, 348, 348, 499, 499, 499, 499, 503, 503, 507, 507, 532, 532, 534, 534, 539, 539, 539, 539, 563, 563, 585, 585, 696, 696, 696, 696, 986, 986, 992, 992, 1091, 1091, 1091, 1091, 1207, 1207, 1218, 1218, 1222, 1222, 1222, 1222, 1238, 1238, 1238, 1238, 1255, 1255, 1262, 1262], "R": [-26, -26, -24, -24, 47, 47, 48, 48, 48, 48, 54, 54, 55, 55, 60, 60, 62, 62, 66, 66, 71, 71, 74, 74, 74, 74, 80, 80, 86, 86, 90, 90, 93, 93, 96, 96, 100, 100, 102, 102, 106, 106, 107, 107, 107, 107, 113, 113, 116, 116, 117, 117, 118, 118, 122, 122, 135, 135, 138, 138, 156, 156, 157, 157, 163, 163, 166, 166, 185, 185, 186, 186, 202, 202, 215, 215, 216, 216, 218, 218, 242, 242, 273, 273, 283, 283, 286, 286, 320, 320, 321, 321, 338, 338, 348, 348, 499, 499, 500, 500, 504, 504, 506, 506, 532, 532, 533, 533, 538, 538, 540, 540, 573, 573, 577, 577, 695, 695, 696, 696, 988, 988, 990, 990, 1091, 1091, 1091, 1091, 1210, 1210, 1210, 1210, 1222, 1222, 1226, 1226, 1236, 1236, 1241, 1241, 1257, 1257, 1262, 1262], "Z": [-22, -22, -22, -22, 33, 33, 33, 33, 47, 47, 47, 47, 57, 57, 59, 59, 67, 67, 69, 69, 69, 69, 76, 76, 76, 76, 79, 79, 80, 80, 84, 84, 88, 88, 88, 88, 94, 94, 104, 104, 105, 105, 105, 105, 109, 109, 109, 109, 111, 111, 120, 120, 129, 129, 133, 133, 140, 140, 146, 146, 146, 146, 155, 155, 164, 164, 164, 164, 186, 186, 186, 186, 189, 189, 211, 211, 220, 220, 223, 223, 273, 273, 273, 273, 281, 281, 286, 286, 320, 320, 320, 320, 335, 335, 343, 343, 499, 499, 504, 504, 504, 504, 505, 505, 532, 532, 532, 532, 537, 537, 541, 541, 568, 568, 568, 568, 694, 694, 696, 696, 986, 986, 986, 986, 1091, 1091, 1091, 1091, 1210, 1210, 1210, 1210, 1220, 1220, 1230, 1230, 1232, 1232, 1250, 1250, 1250, 1250, 1274, 1274]}, "dispersion_cm-1": {"(ζ, 0, 0)": {"ζ = 0": [-44, -44, 0, 0, 0, 29, 29, 33, 43, 50, 50, 51, 55, 56, 57, 59, 59, 67, 72, 75, "…", 1248, 1250, 1252, 1273, 1275], "ζ = 1/4*": [-46, -46, 22, 24, 29, 29, 38, 40, 44, 48, 49, 53, 55, 58, 59, 59, "…", 1250, 1251, 1256, 1268, 1270], "ζ = 1/2": [-47, -47, 28, 28, 39, 39, 45, 45, 48, 48, 50, 50, 53, 53, 61, 61, 62, 62, 65, 65, 72, 72, 74, 74, 80, 80, 84, 84, 88, 88, "…", 1223, 1223, 1223, 1223, 1227, 1227, 1252, 1252, 1253, 1253, 1264, 1264]}, "(ζ, ζ, 0)": {"ζ = 0": [-44, -44, 0, 0, 0, 29, 29, 33, 43, 50, 50, 51, 55, 56, 57, 59, 59, 67, 72, 75, "…", 1248, 1250, 1252, 1273, 1275], "ζ = 1/4*": [-47, -47, 27, 29, 31, 34, 42, 44, 46, 49, 53, 54, 55, 59, 59, "…", 1250, 1251, 1259, 1262, 1269], "ζ = 1/2": [-49, -49, 29, 29, 38, 38, 46, 46, 51, 51, 58, 58, 60, 60, 60, 60, 67, 67, 68, 68, 68, 68, 76, 76, 77, 77, 81, 81, 84, 84, 86, 86, "…", 1222, 1222, 1227, 1227, 1246, 1246, 1252, 1252, 1265, 1265]}, "(0, 0, ζ)": {"ζ = 0": [-44, -44, 0, 0, 0, 29, 29, 33, 43, 43, 50, 50, 51, 56, 56, 59, 59, 67, 72, 75, 75, 75, 76, 77, 77, "…", 1236, 1248, 1248, 1252, 1252, 1272, 1275], "ζ = 1/4*": [-39, -39, 17, 17, 22, 22, 31, 43, 44, 44, 46, 46, 50, 50, 56, 65, 65, 65, 71, 71, 72, 75, 75, 76, "…", 1234, 1248, 1248, 1251, 1251, 1273, 1275], "ζ = 1/2": [-22, -22, -22, -22, 33, 33, 33, 33, 47, 47, 47, 47, 57, 57, 59, 59, 67, 67, 69, 69, 69, 69, 76, 76, 76, 76, 79, 79, 80, 80, 84, 84, 88, 88, 88, 88, 94, 94, 104, 104, 105, 105, 105, 105, "…", 1220, 1220, 1230, 1230, 1232, 1232, 1250, 1250, 1250, 1250, 1274, 1274]}}, "density_of_states": {"bin_width_cm-1": 100, "percent_of_modes": [25, 24, 10, 6, 2, 12, 3, 0, 0, 3, 3, 0, 11], "percent_imaginary": 1.7}, "mean_frequency_cm-1": null, "zero_point_energy_meV_per_atom": null, "vibrational_entropy_J_per_K_mol_atoms": null, "isochoric_heat_capacity_J_per_K_mol_atoms": null}, "ground_state": {"method": "r²SCAN", "program": "our DFT code", "energy_above_hull_meV_per_atom": 18, "magnetic_order": "none"}, "notes_on_the_results": {"notes": ["There are imaginary modes at 6 of the 6 wavevectors that were calculated. The lowest calculated mode is 49i cm⁻¹ at M. It has 88% of its kinetic energy on O. O moves furthest. So the crystal would distort at 0 K, unless zero-point motion prevents it. Heat can make such a structure stable, which harmonic phonons can't show.", "The optical frequencies at Γ are without the shift of the longitudinal modes, which takes none above the highest.", "The sums over the modes don't count as values, since they need every mode to be real. With every imaginary mode, which is 1.7% of all, taken as a real one of the same size, the sums over the zone give a mean frequency of 382 cm⁻¹, a zero-point energy of 71.1 meV per atom, and at 298 K an entropy of 27.9 and a heat capacity of 18.6 J/(K·mol of atoms). The lowest gap in the spectrum runs from 291 to 318 cm⁻¹."]}, "run_times": {"this_property": ["Our DFT code, r²SCAN single point (48 atoms, 16 k-points): 43 s on 4 vCPUs (AMD EPYC).", "Our DFT code, r²SCAN single point, 95 runs: from 15 s (48 atoms, 16 k-points) to 64 s (96 atoms, 8 k-points) on 16 vCPUs, summing to 48 min.", "Our DFT code, r²SCAN DFPT permittivity and Born charges with their ground state (48 atoms, 18 k-points, further k-points of its own for the field's response): 31 s on 16 vCPUs (AMD EPYC).", "phonopy, phonon spectrum and thermal properties from given force constants (48 atoms): 9 s on 4 vCPUs (AMD EPYC).", "phonopy, phonon density of states from given force constants (48 atoms): 3 s on 4 vCPUs (AMD EPYC).", "phonopy, phonon dispersion from given force constants (48 atoms): 4 s on 4 vCPUs (AMD EPYC).", "Together these used 13 vCPU-hours."]}}